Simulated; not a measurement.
{"reaction": "SnMe4 → SnMe3 + Me", "what": "Loss of Me from tetramethyltin as a radical, in the gas", "ligands": {"Me": "methyl"}, "about": "Each species is calculated as one uncharged molecule in vacuum, in its lowest form found, whatever its form in a real solid, liquid or vapour. Molecules are chosen to fill series, and some have never been made.", "series": ["Loss of Me from MMe4 as a radical, in the gas", "Loss of X from SnMe3X as a radical, in the gas", "Loss of X from SnX4 as a radical, in the gas", "Loss of Me from SnMe3Z as a radical, in the gas", "Loss of Me from SnMeZ3 as a radical, in the gas", "Loss of Me from SnMeₙ(OH)₄₋ₙ as a radical, in the gas", "Loss of Me from SnMeₙF₄₋ₙ as a radical, in the gas", "Loss of Me from SnMeₙ(OMe)₄₋ₙ as a radical, in the gas", "Loss of Me from SnMeₙ(NH2)₄₋ₙ as a radical, in the gas", "Loss of Me from SnMeₙ(NMe2)₄₋ₙ as a radical, in the gas", "Loss of Me from SnMeₙCl₄₋ₙ as a radical, in the gas", "Loss of Me from SnMeₙH₄₋ₙ as a radical, in the gas", "Loss of Me from SnMeₙ as a radical, in the gas"], "method": {"program": "The DFT code, in Gaussian basis sets, with all electrons and scalar relativity (X2C).", "structures": "Shapes, conformers and spins were searched with the learned potential OrbMol-v2. The lowest few of each spin were then relaxed in PBE0-D3(BJ), which also gave the harmonic vibrations. That used x2c-TZVPPall on C and H, and the energies' basis on other atoms.", "energies": "Single points on those structures, each with a search for lower electronic states, in x2c-TZVPPall (quadruple zeta from K on) with added diffuse functions, and with no counterpoise correction. Open shells are unrestricted, and so is a singlet where that lowers it. Each species has the spin that is lowest in ωB97M-V, which is the main method. ωB97M(2) is a double hybrid.", "CCSD(T)": "On restricted Hartree–Fock orbitals, in x2c-TZVPPall, plus MP2's change on going to x2c-QZVPPall with added diffuse functions. Hf to Hg instead have cc-pwCVTZ-PP and cc-pwCVQZ-PP, with core potentials. The valence is correlated, with any shells just under it, and the rest is frozen. It isn't extrapolated to a complete basis.", "thermal_terms": "An ideal gas at 1 bar, of rigid rotors with PBE0-D3(BJ)'s unscaled harmonic vibrations. The entropy of modes under about 100 cm⁻¹ is damped by Grimme's formula. Only one conformer counts, so entropies and free energies of floppy molecules are rough. All the methods share these terms, and the spin–orbit shift.", "charges_and_bond_orders": "Intrinsic charges and spin populations come from the DFT code's own form of intrinsic atomic orbitals, and bond orders are Wiberg–Mayer indices in similar orbitals.", "spin_orbit_coupling": "Its shift is that of self-consistent two-component PBE0, in a triple-zeta basis with spin–orbit core potentials on heavy atoms. A light degenerate radical has its first-order lowering instead, and a free F, Cl or Br atom has its hydride's shift plus that lowering (an atom's from the DFT code's built-in PBE atom)."}, "check_against_measurements": "On 36 measured main-group bond enthalpies (nearly all to H, halogens or alkyls, and none of them to Ga or In), ωB97M-V is off by a mean of 10 kJ/mol (3.1%), and passes the marks that were set beforehand. Its changes between like molecules are 18% off, and 40 of the 40 clear ones have the right sign. The other methods' mean errors are PBE0-D3(BJ) 4.7% on 39, r²SCAN-D4 5.4% on 39, ωB97M(2) 3.3%, CCSD(T) 3.3% on 38. Cases that the two ωB97M functionals were probably fitted to don't count for those.", "check_of_the_search": "Of 139 random reactions that were searched again, with 2.5 times the effort and other random starts, 0 of 263 species and 2 of 32 saddles came out over 4 kJ/mol lower. The largest fall in a barrier was 41 kJ/mol (13%). The reaction enthalpies moved by a mean of 0.1 kJ/mol (0.04%). That leaves out 1 whose repeat hadn't ended.", "products_less_reactants": {"enthalpy_at_298_K_kJ_per_mol": {"ωB97M-V": 294.4, "PBE0-D3(BJ)": 284.9, "r²SCAN-D4": 266.1, "ωB97M(2)": 298.9, "CCSD(T)": 294.6}, "agreement": "The 5 values agree on its sign. They span 33 kJ/mol, or 11% of ωB97M-V's.", "its_parts_kJ_per_mol": {"ωB97M-V electronic energy": 308.9, "spin–orbit shift": -0.3, "PBE0-D3(BJ) zero-point energy": -18.4, "heating to 298 K": 4.1}, "PBE0-D3(BJ)_entropy_at_298_K_J_per_mol_K": 166, "ωB97M-V_Gibbs_energy_at_1_bar_kJ_per_mol": {"298 K": 245, "500 K": 210, "700 K": 176}, "D3(BJ)_dispersion's_part_of_PBE0's_value_kJ_per_mol": 7.0}, "the_broken_bond_in_PBE0-D3(BJ)": {"ligand": "Me", "distances_Å": {"Sn–C": 2.149}, "bond_order": 0.88, "relaxed_force_constant_N_per_m": 212, "ligand's_intrinsic_charge_e": -0.3, "ligand's_Bader_charge_e": -0.4, "electronic_energy_to_part_the_unrelaxed_fragments_kJ_per_mol": 333, "their_relaxation_afterwards_kJ_per_mol": {"the rest": -1, "the ligand": -33}}, "ceilings_on_the_rate": {"method": "A rough ceiling, as no path was searched: the equilibrium constant, times the rate at which the two products would rejoin if every collision of hard spheres 5 Å across did so, and at most kT/h. A barrier to rejoining, a change of spin or the need to line up makes the real rate lower, perhaps by powers of ten. It's the forward rate alone, in the high-pressure limit, so a small molecule at a reactor's pressure can be far slower, and a surface far faster. The rates aren't checked against measurements, and an error of 10 kJ/mol changes one 8-fold at 300 °C. The methods share their entropies, whose error can be tenfold too, and isn't in the spread.", "200 °C": {"log10_of_the_rate_per_s": {"ωB97M-V": -13.7, "PBE0-D3(BJ)": -12.7, "r²SCAN-D4": -10.6, "ωB97M(2)": -14.2, "CCSD(T)": -13.7}, "spread_across_methods_in_powers_of_ten": 3.6, "in_ωB97M-V": {"set_by": "the products' parting", "ΔH_kJ_per_mol": 294, "log10_of_the_prefactor_of_exp(−ΔH/RT)_per_s": 18.8}}, "300 °C": {"log10_of_the_rate_per_s": {"ωB97M-V": -8.0, "PBE0-D3(BJ)": -7.2, "r²SCAN-D4": -5.5, "ωB97M(2)": -8.4, "CCSD(T)": -8.1}, "spread_across_methods_in_powers_of_ten": 3.0, "in_ωB97M-V": {"set_by": "the products' parting", "ΔH_kJ_per_mol": 294, "log10_of_the_prefactor_of_exp(−ΔH/RT)_per_s": 18.7}}, "400 °C": {"log10_of_the_rate_per_s": {"ωB97M-V": -4.1, "PBE0-D3(BJ)": -3.3, "r²SCAN-D4": -1.9, "ωB97M(2)": -4.4, "CCSD(T)": -4.1}, "spread_across_methods_in_powers_of_ten": 2.5, "in_ωB97M-V": {"set_by": "the products' parting", "ΔH_kJ_per_mol": 293, "log10_of_the_prefactor_of_exp(−ΔH/RT)_per_s": 18.7}}}, "species": [{"species": "SnMe4", "name": "tetramethyltin", "formula": "C4H12Sn", "spin": "singlet", "starts_relaxed": {"by the learned potential": 16, "by DFT, until clearly higher": 1}, "in_PBE0-D3(BJ)": {"bonds_to_the_centre": [{"ligand": "Me", "count": 4, "distances_Å": {"Sn–C": 2.149}, "bond_order": 0.88, "relaxed_force_constant_N_per_m": 212, "ligand's_intrinsic_charge_e": -0.3}], "angles_degrees": {"C–Sn–C": [109, 110]}, "centre's_charge_e": {"intrinsic": 1.19, "Bader": 1.61}, "dipole_moment_D": 0.0, "highest_filled_level_eV": -7.66, "orbital_gap_eV": 7.29, "zero_point_energy_kJ_per_mol": 376.8, "entropy_at_298_K_J_per_mol_K": 402, "strongest_harmonic_infrared_bands_[cm⁻¹,km/mol]": [[533, 98], [778, 240], [1218, 20], [3058, 53], [3151, 69]], "atoms_Å": "Sn 0.000 0.000 0.000; C -1.851 -1.079 0.164; H -1.741 -1.921 0.848; H -2.154 -1.461 -0.811; H -2.638 -0.425 0.541; C 0.585 0.716 1.939; H -0.180 1.378 2.346; H 1.522 1.269 1.873; H 0.722 -0.120 2.626; C 1.523 -1.304 -0.772; H 1.671 -2.153 -0.104; H 1.234 -1.681 -1.754; H 2.468 -0.769 -0.869; C -0.258 1.666 -1.333; H 0.669 2.235 -1.413; H -0.537 1.316 -2.327; H -1.042 2.328 -0.966"}}, {"species": "SnMe3", "name": "trimethyltin", "formula": "C3H9Sn", "spin": "doublet", "⟨S²⟩_in_ωB97M-V": 0.752, "starts_relaxed": {"by the learned potential": 16, "by DFT, until clearly higher": 1}, "in_PBE0-D3(BJ)": {"bonds_to_the_centre": [{"ligand": "Me", "count": 3, "distances_Å": {"Sn–C": 2.164}, "bond_order": 0.91, "relaxed_force_constant_N_per_m": 194, "ligand's_intrinsic_charge_e": -0.28}], "angles_degrees": {"C–Sn–C": [108]}, "centre's_charge_e": {"intrinsic": 0.84, "Bader": 1.14}, "centre's_intrinsic_spin_population": 0.81, "dipole_moment_D": 0.38, "highest_filled_level_eV": -5.3, "orbital_gap_eV": 2.93, "zero_point_energy_kJ_per_mol": 280.2, "entropy_at_298_K_J_per_mol_K": 373, "strongest_harmonic_infrared_bands_[cm⁻¹,km/mol]": [[513, 70], [776, 134], [3052, 39], [3145, 23], [3166, 16]], "atoms_Å": "Sn 0.000 0.000 0.000; C 1.465 -0.328 1.559; H 2.473 -0.183 1.174; H 1.284 0.391 2.361; H 1.377 -1.337 1.961; C -1.965 -0.223 0.880; H -2.063 0.494 1.698; H -2.096 -1.230 1.273; H -2.740 -0.026 0.140; C 0.196 2.050 -0.667; H -0.552 2.279 -1.426; H 0.046 2.709 0.191; H 1.188 2.225 -1.080"}}, {"species": "Me", "name": "methyl radical", "formula": "CH3", "smiles": "[CH3]", "spin": "doublet", "⟨S²⟩_in_ωB97M-V": 0.753}], "run_times": ["search over shapes, conformers and spins, with the learned potential OrbMol-v2, 3 runs (4 to 17 atoms): 14 to 52 s each on 4 vCPUs (AMD EPYC).", "PBE0-D3(BJ) relaxations and vibrations, in the DFT code (17 atoms): 74 s on 8 vCPUs (AMD EPYC).", "single points in four functionals, with PBE0's charges and bond orders, in the DFT code (17 atoms): 72 s on 8 vCPUs (AMD EPYC).", "PBE0-D3(BJ) relaxations and vibrations, in the DFT code, 2 runs (4 to 13 atoms): 14 to 248 s each on 4 vCPUs (AMD EPYC, Intel Xeon).", "single points in four functionals, with PBE0's charges and bond orders, in the DFT code, 2 runs (4 to 13 atoms): 15 to 102 s each on 4 vCPUs (AMD EPYC).", "PBE0 single points without and with spin–orbit coupling, in the DFT code, 3 runs (4 to 17 atoms): 3 to 35 s each on 4 vCPUs (AMD EPYC).", "CCSD(T) in a triple-zeta basis, and MP2 in a quadruple-zeta one, in the DFT code, 2 runs (13 to 17 atoms): 107 to 183 s each on 16 vCPUs (AMD EPYC).", "CCSD(T) in a triple-zeta basis, and MP2 in a quadruple-zeta one, in the DFT code (4 atoms): 4 s on 4 vCPUs (AMD EPYC).", "PBE0-D3(BJ) single points of the two unrelaxed fragments, in the DFT code (13 atoms): 8 s on 4 vCPUs (AMD EPYC)."]}